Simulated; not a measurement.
{"formula": "TbMnO3", "space_group": "Pnma", "property": "relaxed structure and ground state", "method": {"name": "revPBE", "program": "our DFT code", "in_general": "The crystal is relaxed with density functional theory in our DFT code, a plane-wave PAW code, using revPBE, a GGA functional, with spin. DFT starts from a learned potential's guess (PET-MAD or PET-OMat) where that lies near the starting structure, and from the starting structure too where the guess goes far. A few collinear magnetic orders are tried wherever a moment survives, and the relaxation keeps the starting symmetry unless such an order lowers it. All this is at 0 K, for perfectly ordered crystals, without zero-point energy, spin–orbit coupling, a Hubbard U or long-range dispersion forces.", "caveats": ["Holding 4f in the core can leave false steps in formation energy against La and Lu, which keep it in the valence. We haven't measured them in revPBE. A frozen 4f shell overstates the lanthanides' contraction. In our r²SCAN tests against measured cells, insulators' volumes were typically 2% too large with Pr or Nd and 1 to 2% too small with Dy to Tm, against 0.5% too large with Y, La or Lu.", "Tb's filled 4f level can really lie above the anions' bands, and narrow the gap greatly. Tb₂O₃'s measured optical gap is 3.8 eV (quoted by Gillen et al., arXiv:1208.0503), while in our test HSE06 gave 5.1 with that shell frozen.", "Our PAW files hold the 4f electrons of Tb in the core, as those of a trivalent ion, so its 4f moments and levels are left out unless a method treats that shell by name."]}, "notes": ["Tb is calculated as trivalent, with its 4f electrons held in the core, so their moment and levels are left out. Its PAW file is pslibrary's, regenerated by Quantum ESPRESSO 7.5's atomic code with an added f projector that was set by agreement with VASP."], "values": {"volume_Å3_per_atom": 11.9, "density_g_per_cm3": 7.31, "formation_energy_eV_per_atom": -2.497, "band_gap_eV": 0.89, "least_direct_gap_eV": 0.99, "magnetic_order_without_4f_moments": "antiferromagnetic", "net_spin_moment_without_4f_moments_μB_per_formula_unit": 0.0, "largest_atomic_spin_moment_without_4f_moments_μB": 3.07}, "structure": {"cell": {"a": 6.009, "b": 7.409, "c": 5.344}, "sites": [["Tb", "4c", 0.0886, 0.25, 0.4822], ["Mn", "4a", 0, 0, 0], ["O", "4c", 0.4638, 0.25, 0.612], ["O", "8d", 0.1666, 0.553, 0.7033]], "relaxed_in": "revPBE", "starting_structure": "a measured one from the Crystallography Open Database", "before_relaxation": {"space_group": "Pnma", "cell": {"a": 5.856, "b": 7.401, "c": 5.302}, "sites": [["Tb", "4c", 0.081, 0.25, 0.4836], ["Mn", "4a", 0, 0, 0], ["O", "4c", 0.4694, 0.25, 0.6083], ["O", "8d", 0.1733, 0.5523, 0.7085]]}}, "measured": ["Measured at an unlisted temperature: a = 5.856 Å, b = 7.401 Å and c = 5.302 Å (Blasco et al., Physical Review B 62, 5609, 2000; COD 1525688). The relaxed volume is 3.5% larger. In the measured cell, the relaxed fractional coordinates put every atom within 0.05 Å of its measured place."], "notes_on_the_results": {"notes": ["Relaxed TbMnO₃: space group Pnma, 20 atoms in the primitive cell, 11.90 Å³ per atom, 7.31 g/cm³", "Neighbours: Tb has 8 O at 2.29 to 2.58 Å [1 more O at 3.26 Å]. Mn has 6 O (2 at 1.92, 2 at 1.96 and 2 at 2.31 Å) [MnO₆ octahedron, uneven bonds, angles 85 to 95°]. O1 has 2 Mn at 1.96 Å (142° apart) and 2 Tb at 2.29 and 2.36 Å. O2 has 2 Mn at 1.92 and 2.31 Å and 3 Tb (1 at 2.34, 1 at 2.55 and 1 at 2.58 Å). The shortest Tb–Mn distance is 3.09 Å, Mn–Mn 3.70 Å and Tb–Tb 3.86 Å.", "Formation energy: −2.497 eV per atom, from hcp Tb (space group P6_3/mmc), α-Mn (space group I-43m, taken as ferrimagnetic, unlike the real metal) and O₂ molecules.", "Holding 4f in the core can leave false steps in formation energy against La and Lu, which keep it in the valence. We haven't measured them in revPBE. A frozen 4f shell overstates the lanthanides' contraction. In our r²SCAN tests against measured cells, insulators' volumes were typically 2% too large with Pr or Nd and 1 to 2% too small with Dy to Tm, against 0.5% too large with Y, La or Lu. Tb's filled 4f level can really lie above the anions' bands, and narrow the gap greatly. Tb₂O₃'s measured optical gap is 3.8 eV (quoted by Gillen et al., arXiv:1208.0503), while in our test HSE06 gave 5.1 with that shell frozen.", "Magnetism: antiferromagnetic, with no net moment. Spins are opposed in all of the Mn–Mn pairs at 3.70 Å and in half at 4.02 Å. The spins form (120) layers 1.6 Å apart, two up and two down. The pairs that O bridges at over 140° are Mn–O–Mn at 3.70 Å (142°), all opposed; and Mn–O–Mn at 4.02 Å (144°), half opposed. The moments within atomic spheres, whose radii are about 0.4 of each atom's shortest bond and so grow with it, are Mn ±3.07; O2 ±0.06 and 0.00 μB. Tb's 4f moment is left out, since its 4f electrons are held in the core.", "This is the lowest state found from 17 collinear starts. On the structure relaxed from parallel spins, rougher runs with fewer k-points give the states these energies in meV per Mn, by the share of Mn–Mn pairs that are opposed: this order (all at 3.72 Å, half at 4.01 Å and none at 5.36 Å), −18.7; all at 3.72 Å, half at 4.01 Å and all at 5.36 Å, −16.2; half at 3.72 Å, half at 4.01 Å and none at 5.36 Å, −14.1; all at 3.72 Å, none at 4.01 Å and none at 5.36 Å, −13.5; all at 3.72 Å, all at 4.01 Å and none at 5.36 Å, −4.1; parallel, 0. With each relaxed and with the full k-points, this state lies 26 meV per Mn below parallel spins. The list leaves out further states, from −11.9 up.", "This order shifts atoms by up to 0.04 Å, which is averaged out in the structure above. Before that averaging, Mn has 6 O (4 at 1.92 to 1.96 and 2 at 2.27 to 2.36 Å).", "Band gap (revPBE): 0.89 eV, indirect. The least direct gap is 0.99 eV. That is in the zone of the magnetic cell, which is twice as large as the crystal's primitive cell and folds its bands."]}, "run_times": {"this_calculation": ["Our DFT code, revPBE single point, 20 runs (spin-polarised): from 15 s (20 atoms, 54 k-points, light settings) to 2.0 min (40 atoms, 36 k-points, light settings) on 4 vCPUs, summing to 17 min.", "Our DFT code, revPBE single point, 9 runs (spin-polarised): from 7 s (40 atoms, 32 k-points, light settings) to 57 s (20 atoms, 192 k-points) on 16 vCPUs, summing to 3.9 min.", "Our DFT code, revPBE relaxation, 5 runs (spin-polarised): from 46 s (20 atoms, 72 k-points, 8 steps) to 3.8 min (20 atoms, 160 k-points, 9 steps) on 16 vCPUs, summing to 13 min.", "Our DFT code, revPBE single point with band energies, 3 runs (40 atoms, 96 k-points, spin-polarised): from 73 s (bands at 8 k-points) to 2.1 min (bands at 80 k-points) on 16 vCPUs, summing to 4.8 min.", "Together these used 6.9 vCPU-hours."]}}